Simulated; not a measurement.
{"material": "amorphous SiO₂/largely crystalline HfO₂ with an oxide layer of 75% Nd and 25% Mo", "family": "dipole layers between amorphous silica and largely crystalline hafnia", "design": {"dopant": "Nd", "codopant": "Mo", "share": 25}, "added_cations_1e14_per_cm2": {"Mo": 1.81, "Nd": 5.44}, "method": "Learned potentials made this structure. NEP89 quenched the two films, and PET-MAD relaxed them, and then, with every mass set to 25 u, melted the middle of the stack at 5000 K, held it at 3200 K for 4.5 ps, cooled it to 1400 K in 9 ps and then to 100 K, and relaxed it. r²SCAN in our DFT code at 500 eV (PAW, Γ point, dipole correction) then relaxed it for up to 12 steps, towards 0.12 eV/Å. Atoms tagged 0 stayed where the potentials put them, and those tagged 2 moved as one body. The undoped stacks' and crystalline oxides' values were calculated beforehand in our DFT code, with the same PAW files. A threshold shift is the vacuum step of a blank, which is the same stack with a layer of HfO₂, less this stack's. The learned potential is poor for open 4f shells, so it melted La in place of Nd, and only the DFT relaxation tells the two apart. There Nd is trivalent, with its 4f electrons held in the core, so their levels are left out of the gap.", "check_against_measurements": "This method missed its check: for six elements, differences between mean shifts were 0.32 V off, where 0.25 was allowed and predicting no change gives 0.44. That supports a large change's direction, and not its size. The other quantities are unchecked. No measured shift was compared for Mo. No measured shift was compared for Nd.", "limits": "There is no silicon channel, gate metal or fixed charge, and the layer was put at the interface by hand. The potentials have no explicit long-range electrostatics. PET-MAD's energies favour large dipoles more than r²SCAN's do, so it probably exaggerates differences between layers. The slab's free faces can set its gap. The melt's height is fixed by an assumed volume for each oxide, which the added thickness mostly repeats.", "note": "This is one small glass. Its step scatters from glass to glass by 0.6 to 1.2 V, depending on the layer, so only the mean of many is a prediction. A state's shares are as our DFT code divides it among the atoms, and another division would give other shares.", "caution": "Some of these results are doubtful; see the notes after them.", "zero_of_the_shifts": "The blank only adds HfO₂ to HfO₂, which should shift nothing, yet its vacuum step lies 0.26 ± 0.05 V from that of the stack with no layer, for an unknown cause. So the zero of these shifts is unsure by about that much, and those from the blank were mostly more negative than the measured ones.", "threshold_shift_of_all_cells_V": {"mean": -0.444, "standard_error": 0.076, "cells": 126, "mean_from_the_stack_with_no_layer": -0.181}, "r2SCAN": {"vacuum_step_hafnia_less_silica_eV": -0.807, "slab_gap_eV": 2.254, "highest_filled_state_shares": {"Si": 0.0, "O": 0.95, "Hf": 0.05, "Nd": 0.0, "Mo": 0.0}, "lowest_empty_state_shares": {"Si": 0.0, "O": 0.39, "Hf": 0.02, "Nd": 0.01, "Mo": 0.57}, "threshold_shift_V": 0.186, "largest_force_left_eV_per_angstrom": 0.417, "dopants": {"Mo": {"effective_coordination_number": 4.14, "oxygen_bond_angstrom": 1.791, "share_of_its_oxygens_on_Si": 0.11, "share_of_its_oxygens_on_Hf": 0.56}, "Nd": {"effective_coordination_number": 5.32, "oxygen_bond_angstrom": 2.371, "share_of_its_oxygens_on_Si": 0.63, "share_of_its_oxygens_on_Hf": 0.37}}, "Si_O_Si_bridges": 41, "oxygens_on_one_Si": 14, "O_O_bonds": 0}, "structure_from_the_learned_potentials": {"cell_angstrom": [10.5, 10.5, 30.0], "elements": "Si O O Si Si O O O O Si O O O Si O Si O Si O O O O Si O Si Si Si Si O O Si O O O Si Si Si Si O O O O Si O O O Si O O O O O O O O Si O O O O O O O O O Si O Si O Si O Si O O O Hf O O Hf O Hf Hf Hf O O Hf Hf O Hf O O O Hf O Hf O O O O O Hf Hf O O Hf O Hf O O O O O O Hf Hf O O Hf O O O O O Hf O Hf O O O Hf O Hf O O O Hf Hf O O Hf O O O O O Nd O O O O Nd Mo O O O O O O O O Nd Mo Nd O Nd Nd O", "tags": "01111010111010101101110001110011001101001000010100111111110111100010000121221121212121122221121111212221221111211112212212112222221221121211212111111111111111111111111", "positions_angstrom": [[6.169, 8.598, 8.543], [10.027, 8.281, 12.876], [10.118, 3.185, 9.828], [0.245, 8.87, 11.525], [9.201, 5.177, 16.23], [3.147, 6.063, 6.784], [0.287, 5.486, 10.891], [7.966, 6.501, 6.041], [5.31, 8.171, 9.841], [7.85, 7.269, 14.919], [7.645, 2.582, 14.159], [3.481, 0.656, 8.204], [9.126, 8.214, 15.305], [1.668, 5.991, 7.474], [2.712, 4.071, 17.004], [1.436, 3.488, 6.175], [0.587, 9.731, 14.876], [9.739, 9.239, 14.143], [7.749, 8.847, 8.735], [1.543, 3.441, 11.87], [5.161, 1.3, 10.217], [2.832, 5.684, 11.275], [9.06, 3.06, 6.521], [9.16, 4.525, 7.165], [2.323, 1.757, 8.392], [0.079, 3.889, 11.189], [7.163, 6.246, 12.044], [1.599, 6.449, 10.546], [2.502, 4.258, 5.162], [5.231, 5.897, 5.384], [8.65, 7.721, 9.543], [9.555, 3.354, 12.381], [0.892, 1.212, 8.913], [1.892, 6.64, 8.954], [5.62, 8.466, 11.407], [9.132, 3.195, 13.979], [6.396, 6.218, 6.528], [4.353, 0.185, 12.881], [6.425, 4.864, 7.465], [9.197, 1.808, 7.554], [5.009, 5.864, 15.455], [5.918, 7.503, 7.384], [6.14, 3.351, 6.888], [2.119, 2.193, 6.839], [5.834, 2.175, 7.958], [2.946, 2.668, 9.598], [3.899, 4.96, 5.812], [4.253, 3.513, 11.587], [10.445, 3.09, 5.58], [4.702, 3.563, 6.139], [3.252, 4.369, 13.709], [8.582, 10.343, 13.949], [7.919, 6.757, 10.674], [10.116, 2.152, 14.724], [5.718, 7.011, 12.116], [3.898, 2.149, 10.804], [3.307, 1.131, 11.941], [8.856, 0.912, 9.949], [7.493, 2.953, 6.006], [6.9, 4.686, 12.26], [6.952, 9.333, 11.564], [1.527, 7.903, 11.235], [3.535, 1.359, 18.066], [9.209, 6.753, 8.372], [0.376, 6.528, 6.554], [5.028, 0.92, 8.622], [9.802, 8.585, 10.245], [9.854, 1.72, 9.037], [5.696, 10.062, 8.122], [9.309, 6.097, 6.924], [1.32, 4.409, 7.535], [2.91, 4.356, 12.172], [7.39, 10.195, 23.02], [9.155, 1.022, 20.711], [2.136, 2.459, 24.786], [5.64, 3.831, 23.311], [4.862, 2.092, 15.854], [0.562, 3.435, 19.096], [3.892, 6.414, 24.413], [2.042, 8.833, 21.124], [2.14, 3.829, 23.313], [3.499, 0.147, 16.278], [9.139, 9.081, 23.313], [3.772, 8.903, 19.233], [5.643, 5.269, 24.837], [5.603, 9.746, 19.148], [0.349, 7.442, 20.747], [7.388, 7.669, 22.829], [0.392, 6.416, 24.413], [0.387, 7.668, 22.829], [9.14, 7.71, 24.786], [5.628, 8.82, 21.079], [2.026, 10.037, 19.433], [5.642, 0.019, 24.836], [2.111, 4.84, 19.653], [5.66, 1.075, 13.152], [9.147, 6.329, 20.903], [9.4, 3.668, 21.067], [2.137, 7.709, 24.788], [7.842, 6.109, 16.047], [2.139, 9.08, 23.315], [7.392, 6.416, 24.412], [3.885, 7.668, 22.83], [0.451, 0.808, 19.018], [0.39, 1.166, 24.411], [0.39, 10.194, 23.023], [0.318, 2.154, 20.729], [3.774, 5.995, 19.232], [5.36, 0.93, 20.048], [7.399, 5.579, 19.312], [0.386, 2.417, 22.827], [2.104, 6.318, 21.061], [5.609, 6.381, 20.943], [9.299, 4.808, 19.471], [7.407, 7.406, 20.722], [9.14, 0.019, 24.837], [3.883, 2.417, 22.827], [5.499, 4.883, 19.569], [0.392, 4.945, 23.024], [2.141, 0.018, 24.837], [2.116, 3.585, 21.218], [5.637, 2.461, 24.782], [3.746, 3.479, 19.268], [3.847, 7.462, 20.746], [2.143, 5.268, 24.838], [3.89, 1.167, 24.411], [9.137, 2.461, 24.782], [3.89, 4.944, 23.023], [5.638, 7.71, 24.785], [9.14, 3.831, 23.311], [5.472, 3.647, 21.121], [7.391, 1.167, 24.409], [3.889, 10.193, 23.023], [2.163, 1.62, 15.821], [0.326, 8.744, 19.071], [5.639, 9.081, 23.312], [4.01, 2.16, 20.791], [7.386, 2.42, 22.826], [8.677, 0.489, 17.51], [9.186, 10.139, 19.392], [9.141, 5.269, 24.837], [9.171, 8.814, 21.13], [7.391, 4.946, 23.021], [0.452, 6.003, 19.18], [9.04, 4.074, 17.41], [7.799, 0.832, 11.867], [0.011, 6.046, 16.477], [6.53, 8.242, 15.182], [5.528, 3.922, 17.628], [5.551, 7.301, 17.792], [0.256, 2.094, 17.077], [5.093, 7.441, 16.147], [3.495, 8.235, 15.97], [5.404, 10.094, 17.057], [2.05, 9.871, 17.382], [9.345, 4.589, 14.721], [0.493, 10.408, 11.886], [4.414, 9.283, 12.112], [7.462, 8.889, 19.194], [2.28, 1.057, 20.738], [0.918, 8.02, 16.625], [4.023, 2.976, 17.285], [5.53, 3.771, 13.849], [3.508, 10.451, 14.233], [1.421, 1.212, 13.583], [7.214, 0.618, 15.756], [7.915, 6.766, 13.419]]}, "structure_after_r2SCAN": {"cell_angstrom": [10.5, 10.5, 30.0], "elements": "Si O O Si Si O O O O Si O O O Si O Si O Si O O O O Si O Si Si Si Si O O Si O O O Si Si Si Si O O O O Si O O O Si O O O O O O O O Si O O O O O O O O O Si O Si O Si O Si O O O Hf O O Hf O Hf Hf Hf O O Hf Hf O Hf O O O Hf O Hf O O O O O Hf Hf O O Hf O Hf O O O O O O Hf Hf O O Hf O O O O O Hf O Hf O O O Hf O Hf O O O Hf Hf O O Hf O O O O O Nd O O O O Nd Mo O O O O O O O O Nd Mo Nd O Nd Nd O", "tags": "01111010111010101101110001110011001101001000010100111111110111100010000121221121212121122221121111212221221111211112212212112222221221121211212111111111111111111111111", "positions_angstrom": [[6.169, 8.598, 8.543], [10.063, 8.403, 12.864], [10.1, 3.214, 9.764], [0.306, 8.944, 11.496], [9.224, 5.68, 15.975], [3.147, 6.063, 6.784], [0.26, 5.542, 10.836], [7.966, 6.501, 6.041], [5.296, 8.22, 9.842], [7.683, 7.684, 14.793], [7.625, 2.651, 14.066], [3.481, 0.656, 8.204], [8.744, 8.88, 15.183], [1.668, 5.991, 7.474], [3.031, 4.676, 16.774], [1.436, 3.488, 6.175], [0.583, 9.915, 14.84], [9.764, 9.509, 13.995], [7.749, 8.847, 8.735], [1.487, 3.461, 11.797], [5.144, 1.342, 10.212], [2.797, 5.717, 11.304], [9.06, 3.06, 6.521], [9.16, 4.525, 7.165], [2.323, 1.757, 8.392], [0.034, 3.951, 11.114], [7.157, 6.397, 12.047], [1.589, 6.486, 10.543], [2.502, 4.258, 5.162], [5.231, 5.897, 5.384], [8.684, 7.759, 9.536], [9.478, 3.486, 12.29], [0.892, 1.212, 8.913], [1.892, 6.64, 8.954], [5.587, 8.575, 11.404], [9.051, 3.407, 13.889], [6.396, 6.218, 6.528], [4.291, 0.308, 12.834], [6.425, 4.864, 7.465], [9.197, 1.808, 7.554], [5.188, 5.72, 15.097], [5.918, 7.503, 7.384], [6.14, 3.351, 6.888], [2.119, 2.193, 6.839], [5.834, 2.175, 7.958], [2.95, 2.726, 9.537], [3.899, 4.96, 5.812], [4.241, 3.599, 11.5], [10.445, 3.09, 5.58], [4.702, 3.563, 6.139], [3.178, 4.238, 13.673], [8.847, 10.782, 13.593], [7.913, 6.85, 10.663], [10.161, 2.533, 14.663], [5.69, 7.124, 12.114], [3.876, 2.217, 10.761], [3.239, 1.252, 11.909], [8.863, 0.926, 9.958], [7.493, 2.953, 6.006], [6.958, 4.84, 12.277], [6.891, 9.476, 11.562], [1.555, 7.934, 11.227], [3.631, 1.972, 17.935], [9.209, 6.753, 8.372], [0.376, 6.528, 6.554], [5.028, 0.92, 8.622], [9.852, 8.621, 10.219], [9.854, 1.72, 9.037], [5.696, 10.062, 8.122], [9.309, 6.097, 6.924], [1.32, 4.409, 7.535], [2.853, 4.361, 12.147], [7.626, 10.9, 22.839], [9.429, 1.702, 20.459], [2.372, 3.165, 24.604], [5.876, 4.536, 23.129], [4.935, 2.601, 15.721], [0.802, 4.1, 18.907], [4.128, 7.12, 24.232], [2.277, 9.535, 20.912], [2.375, 4.535, 23.131], [3.693, 0.786, 16.142], [9.375, 9.787, 23.132], [4.096, 9.573, 19.122], [5.878, 5.975, 24.655], [5.857, 10.482, 19.027], [0.586, 8.143, 20.56], [7.624, 8.375, 22.647], [0.628, 7.122, 24.232], [0.623, 8.374, 22.647], [9.375, 8.416, 24.605], [5.916, 9.539, 20.936], [2.307, 10.696, 19.187], [5.877, 0.725, 24.654], [2.314, 5.522, 19.506], [5.588, 1.233, 13.077], [9.413, 7.021, 20.708], [9.666, 4.358, 20.88], [2.372, 8.415, 24.607], [7.855, 6.602, 15.977], [2.375, 9.786, 23.133], [7.627, 7.121, 24.231], [4.12, 8.374, 22.648], [0.725, 1.437, 18.758], [0.626, 1.872, 24.229], [0.625, 10.899, 22.841], [0.582, 2.822, 20.536], [3.948, 6.668, 19.136], [5.599, 1.687, 19.87], [7.642, 6.265, 19.166], [0.622, 3.123, 22.645], [2.283, 6.999, 20.912], [5.848, 7.105, 20.73], [9.531, 5.495, 19.29], [7.652, 8.097, 20.548], [9.375, 0.725, 24.655], [4.119, 3.123, 22.646], [5.723, 5.593, 19.36], [0.627, 5.651, 22.842], [2.376, 0.724, 24.656], [2.337, 4.263, 21.054], [5.873, 3.166, 24.6], [3.923, 4.168, 19.1], [4.071, 8.143, 20.593], [2.378, 5.973, 24.656], [4.126, 1.872, 24.23], [9.373, 3.166, 24.601], [4.126, 5.65, 22.842], [5.873, 8.416, 24.603], [9.376, 4.537, 23.129], [5.67, 4.38, 20.936], [7.626, 1.873, 24.228], [4.125, 10.899, 22.842], [2.144, 1.963, 15.685], [0.571, 9.407, 18.867], [5.875, 9.787, 23.131], [4.221, 2.869, 20.622], [7.621, 3.126, 22.644], [8.936, 1.134, 17.308], [9.457, 10.788, 19.172], [9.377, 5.975, 24.655], [9.411, 9.511, 20.936], [7.626, 5.652, 22.839], [0.694, 6.72, 18.894], [9.266, 4.713, 17.278], [7.676, 0.999, 11.779], [0.036, 6.571, 15.886], [6.2, 8.423, 14.93], [5.854, 4.348, 17.592], [5.58, 7.197, 17.447], [0.375, 2.764, 16.922], [4.997, 7.276, 15.844], [3.321, 7.812, 15.864], [5.65, 10.734, 16.946], [2.515, 10.164, 17.197], [9.032, 4.819, 14.61], [0.658, 10.452, 11.854], [4.354, 9.397, 12.08], [7.692, 9.548, 18.985], [2.511, 1.734, 20.527], [1.089, 8.403, 16.596], [4.291, 3.57, 17.182], [5.514, 3.792, 13.652], [3.472, 10.644, 14.211], [1.358, 1.371, 13.549], [7.526, 0.782, 15.6], [7.903, 7.064, 13.35]]}, "notes_on_the_results": {"known_limit": "Where our DFT code holds a lanthanide's 4f shell in the core, it uses pslibrary's PAW files with an added f projector. That projector was set by agreement with VASP, so a repeat in VASP isn't wholly independent. "}, "run_times": ["melt and quench of 2 cells with the learned potential PET-MAD, 64 runs (167 atoms): 3,159 to 6,174 s each on 4 vCPUs (AMD EPYC).", "r²SCAN relaxation in our DFT code, 128 runs (167 atoms): 173 to 892 s each on 16 vCPUs (AMD EPYC, Intel Xeon).", "HSE06 single point in our DFT code, 4 runs (167 atoms): 528 to 905 s each on 16 vCPUs (AMD EPYC)."]}